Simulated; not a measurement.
{"formula": "Rb2Nd2PaS6", "space_group": "C2/m", "property": "band gap", "method": {"name": "HSE06, without phonons or spin–orbit coupling", "program": "our DFT code", "known_error": "We have no test on such magnets, and in our tests on four magnetic dioxides of actinides HSE06 missed the measured gap by 0.3 eV on average."}, "notes": ["Real 4f levels can lie within the gap, and absorb light below it.", "Spin–orbit coupling, which is left out, splits a partly filled f shell, and may change this gap markedly.", "Coordinates of k are in the reciprocal axes of the conventional cell.", "The remaining notes are on the crystal's structure and ground state.", "Few compounds of Pa have been made, so a missing competing phase is likelier than usual.", "Nd is calculated as trivalent, with its 4f electrons held in the core, so their moment and levels are left out. Its PAW file is pslibrary's, regenerated with an added f projector that was set by agreement with VASP.", "A partly filled 5f shell has several states in r²SCAN, and a calculation can end in one that is up to 0.1 eV per atom above the lowest, with another gap and another ranking of the magnetic orders.", "r²SCAN puts the filled 5f levels of protactinium too high and the empty ones too low, so the real gap may be much wider than r²SCAN's.", "The ground state's values with spin–orbit coupling are our DFT code's without it, plus the changes that VASP finds in r²SCAN, since our DFT code can't add it with our PAW files that hold 4f electrons in the core.", "r²SCAN+rVV10 can choose the wrong magnetic order, or give one to a crystal that really has none."], "caution": "The crystal's structure or ground state is in some doubt; see the notes after the results.", "values": {"band_gap_eV": 1.87, "gap_type": "direct", "valence_top_at": "zone-boundary point k = (0, 1, 0)", "conduction_bottom_at": "zone-boundary point k = (0, 1, 0)", "least_direct_gap_eV": 1.87, "band_gap_with_spin_orbit_eV": null}, "structure": {"cell": {"a": 7.174, "b": 12.367, "c": 8.104, "beta": 107.41}, "sites": [["Rb", "4g", 0, 0.1697, 0], ["Nd", "4h", 0, 0.3342, 0.5], ["Pa", "2c", 0, 0, 0.5], ["S", "4i", 0.2543, 0, 0.3069], ["S", "8j", 0.2255, 0.1621, 0.693]], "relaxed_in": "r²SCAN+rVV10", "starting_structure": "a calculated one from the Alexandria database"}, "ground_state": {"method": "r²SCAN+rVV10", "program": "our DFT code", "energy_above_hull_meV_per_atom": 27, "band_gap_eV": 0.57, "band_gap_with_spin_orbit_eV": 0.5, "magnetic_order_without_4f_moments": "ferromagnetic", "kind_of_order_is_decided_in_this_method": false}, "notes_on_the_results": {"notes": ["Both edges belong to the majority spin.", "The valence bands are as high at Γ, to within 0.01 eV.", "HSE06 with spin–orbit coupling isn't set up here for magnets. The change that the coupling makes in VASP's r²SCAN would leave a gap of 1.80 eV, but what it does to this partly filled shell there needn't hold in HSE06.", "The remaining notes are on the crystal's structure and ground state.", "The ground state's moments on protactinium are the spins alone, without the orbital moments that spin–orbit coupling brings. The real moments on protactinium, and their order, may be quite different, or they may vanish.", "The magnetic order is undecided, since the lowest states are too close to rank with confidence.", "The ground state's band edges weren't searched for again with spin–orbit coupling, so its gap with that may be too wide."]}, "run_times": {"this_property": ["Our DFT code, HSE06 single point with band energies, 2 runs (11 atoms, 3×3×3 k-mesh, bands at 6 k-points, spin-polarised): 4.2 to 4.5 min each on 16 vCPUs (Intel Xeon).", "Our DFT code, PBEsol+U single point, 2 runs (11 atoms, 8 k-points, spin-polarised): 16 to 37 s each on 4 vCPUs (Intel Xeon).", "Our DFT code, PBEsol+U search for the lowest filling of the orbitals (11 atoms, 8 k-points, spin-polarised, light settings): 2.3 min on 4 vCPUs (Intel Xeon).", "Together these used 2.5 vCPU-hours."]}}